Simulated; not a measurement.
{"formula": "FrLiAm2O4", "space_group": "Cmcm", "property": "electric field gradients and quadrupole couplings", "method": {"name": "r²SCAN", "program": "dft", "known_error": "In our tests on 74 crystals, none a known magnet or with a U, 83 quadrupole couplings lay typically 10% from the measured ones, but small ones can be far off, and in four salts with nearly degenerate d orbitals Fe's Mössbauer splittings were mostly 1.6 to 3 times too large."}, "notes": ["The gradients are for atoms at rest. Vzz is the tensor's principal value of largest size. A coupling is the size of eQVzz/h, for the isotope's tabulated quadrupole moment Q (Stone, IAEA, INDC(NDS)-0833, 2021). A site's number counts its element's sites in the structure's order.", "Spin–orbit coupling is left out, which can move the gradients at and beside Am. In our tests it moved some heavy elements' by next to nothing, and Bi's in Bi₂Se₃ by over half.", "We haven't compared a gradient at Fr with measurement, so the known error doesn't cover it.", "The gradients are those of the magnetic state, whose order, uneven filling of the orbitals or slight distortion can give a site a gradient or an asymmetry that the structure's symmetry forbids. Where it makes a site's atoms differ, the largest is given. An NQR line leaves out the hyperfine field of that order, which would split it.", "The remaining notes are on the crystal's structure and ground state.", "Nearly all the compounds of Am and Fr from which the hull is built are copies of like elements' compounds, so a missing competing phase is likelier than usual.", "A partly filled 5f shell has several states in r²SCAN, and a calculation can end in one that is up to 0.1 eV per atom above the lowest, with another gap and another ranking of the magnetic orders. In our tests, r²SCAN's volumes for metals with moments on americium ran from 4 to 15% too large. In our tests against measurement, r²SCAN bound trivalent americium too weakly, by about 0.8 eV for each Am atom, and tetravalent by 0.4. So it can make americium divalent where it really isn't.", "The ground state's moments on americium are the spins alone, without the orbital moments that spin–orbit coupling brings. In trivalent americium, the usual kind, the orbital moment cancels the spin, so americium may really have no moment.", "DFT can miss strong correlation in the 5f bands of americium, so the real states at the Fermi level may be quite different.", "Without a U, r²SCAN can turn an insulating oxide or halide with moments into a metal.", "r²SCAN can give a metal moments that are too large, or that the real one lacks, and can choose the wrong order."], "caution": "Some of these results are doubtful; see the notes after them.", "structure": {"cell": {"a": 3.639, "b": 12.317, "c": 11.917}, "sites": [["Fr", "4c", 0, 0.1002, 0.25], ["Li", "4c", 0, 0.8209, 0.25], ["Am", "8f", 0, 0.3682, 0.0551], ["O", "4a", 0, 0, 0], ["O", "4c", 0, 0.3856, 0.25], ["O", "8f", 0, 0.2387, 0.5955]], "relaxed_in": "r²SCAN", "starting_structure": "a guess, made by putting other elements into another crystal's structure, with its cell estimated from like compounds, by learned potentials and a fit to DFT's volumes"}, "values": {"sites": {"Fr": {"Vzz_1e21_V_per_m2": 22.8, "asymmetry": 0.66}, "Li": {"Vzz_1e21_V_per_m2": 0.25, "asymmetry": 0.42, "Vzz_axis": "along b", "isotope": "7Li", "quadrupole_coupling_size_MHz": 0.238, "highest_NQR_line_MHz": 0.123}, "Am": {"Vzz_1e21_V_per_m2": null}, "O1": {"Vzz_1e21_V_per_m2": -1.48, "asymmetry": 0.77, "isotope": "17O", "quadrupole_coupling_size_MHz": 0.917, "highest_NQR_line_MHz": 0.252}, "O2": {"Vzz_1e21_V_per_m2": -0.89, "asymmetry": 0.74, "isotope": "17O", "quadrupole_coupling_size_MHz": 0.548, "highest_NQR_line_MHz": 0.151}, "O3": {"Vzz_1e21_V_per_m2": -1.26, "asymmetry": 0.25, "isotope": "17O", "quadrupole_coupling_size_MHz": 0.777, "highest_NQR_line_MHz": 0.23}}}, "ground_state": {"method": "r²SCAN", "program": "dft", "energy_above_hull_meV_per_atom": 0, "magnetic_order": "ferromagnetic"}, "notes_on_the_results": {"notes": ["In 10²¹ V/m², Vzz comes out as −22.1 (asymmetry 0.88) at Am. That isn't given as a value, since the f shell may be partly filled, and this calculation can't be relied on for which of its orbitals are filled.", "At Fr, O1, O2 and O3, a coarser mesh of k-points may change the gradient by up to a quarter, or by 0.04 × 10²¹ V/m² where it is small.", "Where the asymmetry is near 1, Vzz's sign and axis say little."]}, "run_times": {"this_property": ["r²SCAN single point with electric field gradients, 2 runs (16 atoms, spin-polarised): 91 s (324 k-points) and 3.5 min (768 k-points) on 16 vCPUs (Intel Xeon)."]}}